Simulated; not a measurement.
{"formula": "InHCl4", "space_group": "C2/c", "property": "spin–orbit splittings at the band edges", "method": {"name": "r²SCAN with spin–orbit coupling", "program": "dft", "known_error": "In our tests on 11 semiconductors with no atom heavier than tellurium, r²SCAN's split-off energies were typically 5% under the measured ones (in Carrier and Wei, arXiv:cond-mat/0403409), while its gaps are usually too narrow, and its spin splittings have had only one test against measurement (Sakano et al., arXiv:1205.3005)."}, "notes": ["The bands, and so the gap, were made self-consistent with spin–orbit coupling, with no atom moved.", "The crystal has an inversion, which with time reversal keeps every level twofold, so no band's spins are split.", "Coordinates of k are in the reciprocal axes of the conventional cell.", "The remaining notes are on the crystal's structure and ground state.", "The gap of a halide in r²SCAN+rVV10 is typically 25 to 35% too narrow, by our tests."], "structure": {"cell": {"a": 5.736, "b": 17.387, "c": 6.443, "beta": 94.11}, "sites": [["In", "4e", 0, 0.054, 0.25], ["H", "4e", 0, 0.6505, 0.25], ["Cl", "8f", 0.2414, 0.0516, 0.591], ["Cl", "8f", 0.2357, 0.3442, 0.8855]], "relaxed_in": "r²SCAN+rVV10", "starting_structure": "a calculated one from the Alexandria database"}, "values": {"r²SCAN_gap_without_the_coupling_eV": 4.34, "r²SCAN_gap_with_the_coupling_eV": 4.34, "valence_top_at": "near k = (0, 0.67, 0)", "conduction_bottom_at": "Γ", "valence_spin_splitting_meV": 0, "valence_spin_splitting_coefficient_α_eV_Å": 0, "conduction_spin_splitting_meV": 0, "conduction_spin_splitting_coefficient_α_eV_Å": 0}, "ground_state": {"method": "r²SCAN+rVV10", "program": "dft", "energy_above_hull_meV_per_atom": 55, "magnetic_order": "none"}, "notes_on_the_results": {"notes": ["Without the coupling, neither edge is a threefold level that lies clear of the other bands, so no split-off energy is given."]}, "run_times": {"this_property": ["r²SCAN single point, 2 runs (12 atoms): 6 s (36 k-points) and 17 s (135 k-points) on 4 vCPUs (Intel Xeon).", "r²SCAN single point with band energies (12 atoms, 36 k-points, bands at 65 k-points): 7 s on 16 vCPUs (Intel Xeon).", "r²SCAN single point with band energies (12 atoms, 36 k-points, bands at 10 k-points): 14 s on 4 vCPUs (Intel Xeon).", "r²SCAN+SOC single point with band energies (12 atoms, 36 k-points, with a search for the band edges over many further k-points): 10 s on 16 vCPUs (Intel Xeon).", "Together these used 7.0 vCPU-minutes."]}}